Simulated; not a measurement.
{"formula": "PuBrCl", "space_group": "P3m1", "property": "optical response and colour of a metal", "method": {"name": "r²SCAN+rVV10", "program": "dft", "known_error": "In our tests on 21 metals, its reflectance near 633 nm missed the measured one by 4 percentage points in the median, but by 19 to 28 in copper, TiN and AuAl₂, and in an earlier test by 38 in VN."}, "notes": ["The spectrum is that of independent particles, without local fields or spin–orbit coupling. The free electrons' damping isn't calculated, but taken as 0.1 eV. The transitions between bands are smeared by 0.1 eV, and their lifetimes, which would smooth peaks and dips, are left out.", "A reflectance is a flat surface's at normal incidence, and the colour is that of its mirror reflection in daylight. They and ε are means over polarisations. The film is free-standing and has that mean ε, and the sunlight is AM1.5G. The sphere is far smaller than the wavelength, and a value for a range is a mean over photon energy. The dip is the lowest clear local minimum from 390 to 750 nm, and its place is only rough.", "These are the figures of the magnetic order that is given, and can change much with that order. The plasma energy and colour can be far off if the moments are false. Correlation, which makes the electrons of a narrow f band heavier, is left out, so the real plasma energies are probably lower. Local fields would change ε most for light polarised perpendicular to its layers. r²SCAN+rVV10 misplaces the f levels of Pu, so the transitions from or to them are unreliable.", "The lowest plasmon is taken as the first energy at which ε₁ rises through zero with an ε₂ under 2, or under 5 if that zero is sharp. The strongest peak of energy loss can lie far higher. Over 8 eV ε₁ often grazes zero, so the plasmon can be many eV wide, and another zero could have counted. Its energy hasn't been tested against measurement.", "The remaining notes are on the crystal's structure and ground state.", "A partly filled 5f shell has several states in r²SCAN, and a calculation can end in one that is up to 0.1 eV per atom above the lowest, with another gap and another ranking of the magnetic orders. In our tests, r²SCAN's volumes for metals with moments on plutonium ran from 6% too small to 10% too large. In our tests, r²SCAN put plutonium's dihalides, Pu₂Cl₅ and Pu₂Br₅ 50 to 150 meV per atom below mixtures of the metal and the trihalide. That is doubtful, since a study of the phase diagram of Pu and PuCl₃ found no lower chloride (Los Alamos report LADC-5728).", "The ground state's moments on plutonium are the spins alone, without the orbital moments that spin–orbit coupling brings. The real moments on plutonium, and their order, may be quite different, and in many such metals they vanish.", "DFT can miss strong correlation in the 5f bands of plutonium, so the real states at the Fermi level may be quite different.", "Without a U, r²SCAN+rVV10 can turn an insulating oxide or halide with moments into a metal.", "r²SCAN+rVV10 can give a metal moments that are too large, or that the real one lacks, and can choose the wrong order."], "caution": "The crystal's structure or ground state is in some doubt; see the notes after the results.", "values": {"unscreened_plasma_energy_of_free_electrons_eV": 0.59, "least_unscreened_plasma_energy_over_polarisations_eV": 0.31, "polarisation_of_plasmon_and_onset": "across c", "lowest_plasmon_eV": 12.52, "interband_onset_eV": null, "reflectance_percent": {"450 nm": 11, "550 nm": 13, "633 nm": 17, "650 nm": 20}, "permittivity_at_633_nm": {"ε1": 1.5, "ε2": 1.6}, "dip_in_reflectance": {"wavelength_nm": 410, "reflectance_percent": 8}, "interband_ε2": {"0.5 eV": 13, "0.75 eV": 31, "1 eV": 8.9, "1.25 eV": 5.4, "1.5 eV": 3.9, "2 eV": 1.7, "3 eV": 0.9, "5 eV": 2.2}, "colour_CIELAB": {"L*": 43, "a*": 9, "b*": 8, "C*": 12}, "sunlight_absorbed_by_an_opaque_piece_percent": 73, "daylight_through_a_10_nm_film_percent": 86, "width_of_hyperbolic_range_eV": 0.0, "absorption_of_a_small_sphere_in_water_um2_per_um3": {"400 to 700 nm": 13, "700 to 1350 nm": 16}, "mean_interband_ε2_from_800_to_2500_nm": 12}, "structure": {"cell": {"a": 3.848, "c": 6.657}, "sites": [["Pu", "1a", 0, 0, 0], ["Br", "1b", "1/3", "2/3", 0.2904], ["Cl", "1c", "2/3", "1/3", 0.7398]], "relaxed_in": "r²SCAN+rVV10", "starting_structure": "a calculated one from the Alexandria database"}, "ground_state": {"method": "r²SCAN+rVV10", "program": "dft", "energy_above_hull_meV_per_atom": 105, "magnetic_order": "ferromagnetic", "kind_of_order_is_decided_in_this_method": false}, "notes_on_the_results": {"notes": ["The free electrons' plasma energy is 0.59 eV (0.7 across c and 0.3 along c). The plasmon is given for light polarised across c, where the crystal conducts best. That polarisation's ε₁ first rises through zero at 1.94 eV, but with an ε₂ of 2.1 that is too damped to count as a plasmon. With such a loss a zero counts only if its width is under a fifth of its energy, and this one's width is 0.54 eV. The lowest zero that is sharp, or has little loss, is the plasmon at 12.52 eV.", "Up to 8 eV, the mean ε₂ of the transitions between bands has local peaks of 32 at 0.8 eV and 1.5 at 2.8 eV. For light polarised across c, the ε₂ of the transitions between bands is already over 1 at 0.3 eV, the lowest energy that is looked at, so no onset is given. But it falls under 1 higher up. Counting only energies below 5 eV, it stays there longest from 3.08 eV, and that stretch ends at 4.18 eV. A clear window, in which it stays under 1 just above the plasmon, is looked for only where the plasmon lies under 5 eV.", "At 633 nm, depending on the polarisation, it reflects 19% across c and 12% along c, a contrast of 7 points.", "Between 0.5 and 5 eV, a small sphere of it in water absorbs with its most prominent peak at 1.73 eV, where its cross-section for each volume is 29 μm² per μm³ and ε is −1.7 + 3.2i for the polarisation that absorbs most. The sphere's plasmon needs ε₁ near −3.5 and a small ε₂.", "From 0.80 eV to 1.93 eV, ε₁ is negative for one polarisation and positive for another. But to count as hyperbolic it has to be larger in size than ε₂ in both, and no such range is 0.05 eV wide. Within that stretch it comes nearest at 0.96 eV, where ε is −13 + 16i across c and 4.4 + 0.48i along c.", "The remaining notes are on the crystal's structure and ground state.", "The magnetic order is undecided, since the lowest states are too close to rank with confidence.", "Spin–orbit coupling takes the ground state's density of states at the Fermi level from 0.46 to 0.21 per eV per atom."]}, "run_times": {"this_property": ["r²SCAN+rVV10 single point with independent-particle optics (3 atoms, 2,890 k-points, 36 empty bands, k·p interpolation between the k-points, spin-polarised): 5.7 min on 16 vCPUs (Intel Xeon)."]}}